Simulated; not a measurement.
{"formula": "MnRh14Cu", "space_group": "P4/mmm", "property": "electric field gradients and quadrupole couplings", "method": {"name": "r²SCAN", "program": "dft", "known_error": "In our tests on 74 crystals, none a known magnet or with a U, 83 quadrupole couplings lay typically 10% from the measured ones, but small ones can be far off, and in four salts with nearly degenerate d orbitals Fe's Mössbauer splittings were mostly 1.6 to 3 times too large."}, "notes": ["The gradients are for atoms at rest. Vzz is the tensor's principal value of largest size. A coupling is the size of eQVzz/h, for the isotope's tabulated quadrupole moment Q (Stone, IAEA, INDC(NDS)-0833, 2021). A site's number counts its element's sites in the structure's order.", "The gradients are those of the magnetic state, whose order, uneven filling of the orbitals or slight distortion can give a site a gradient or an asymmetry that the structure's symmetry forbids. Where it makes a site's atoms differ, the largest is given. An NQR line leaves out the hyperfine field of that order, which would split it.", "The remaining notes are on the crystal's structure and ground state.", "r²SCAN can give a metal moments that are too large, or that the real one lacks, and can choose the wrong order."], "caution": "Some of these results are doubtful; see the notes after them.", "structure": {"cell": {"a": 5.36, "c": 7.589}, "sites": [["Mn", "1a", 0, 0, 0], ["Rh", "1b", 0, 0, 0.5], ["Rh", "1d", 0.5, 0.5, 0.5], ["Rh", "2e", 0, 0.5, 0.5], ["Rh", "2f", 0, 0.5, 0], ["Rh", "8r", 0.2501, 0.2501, 0.2501], ["Cu", "1c", 0.5, 0.5, 0]], "relaxed_in": "r²SCAN", "starting_structure": "a calculated one from the Alexandria database"}, "values": {"sites": {"Mn": {"Vzz_1e21_V_per_m2": -0.51, "asymmetry": 0.0, "isotope": "55Mn", "quadrupole_coupling_size_MHz": 4.04, "highest_NQR_line_MHz": 1.21}, "Rh1": {"Vzz_1e21_V_per_m2": -1.22, "asymmetry": 0.0}, "Rh2": {"Vzz_1e21_V_per_m2": null}, "Rh3": {"Vzz_1e21_V_per_m2": 0.48, "asymmetry": 0.76}, "Rh4": {"Vzz_1e21_V_per_m2": -2.72, "asymmetry": 0.88}, "Rh5": {"Vzz_1e21_V_per_m2": -0.3, "asymmetry": 0.24}, "Cu": {"Vzz_1e21_V_per_m2": 1.08, "asymmetry": 0.0, "Vzz_axis": "along c", "isotope": "63Cu", "quadrupole_coupling_size_MHz": 5.76, "highest_NQR_line_MHz": 2.88}}}, "ground_state": {"method": "r²SCAN", "program": "dft", "energy_above_hull_meV_per_atom": 34, "magnetic_order": "ferrimagnetic"}, "notes_on_the_results": {"notes": ["In 10²¹ V/m², Vzz comes out as +0.43 (asymmetry 0.00) at Rh2. That isn't given as a value, since it changes much with the k-points.", "By Löwdin's projections, Cu's d orbitals hold 9.68 electrons, and dxy + dx²−y² − (dxz + dyz)/2 − dz² is +0.01, with z along the axis of Vzz. These counts move charge from anions to cations, so they compare only between sites with like neighbours, and to about 0.03 electron. A positive imbalance makes Vzz more positive, but uneven p orbitals, which aren't counted, often outweigh it.", "At Mn, Rh1, Rh3, Rh4 and Rh5, a coarser mesh of k-points may change the gradient by up to a quarter, or by 0.04 × 10²¹ V/m² where it is small.", "Where the asymmetry is near 1, Vzz's sign and axis say little."]}, "run_times": {"this_property": ["r²SCAN single point with electric field gradients, 2 runs (16 atoms, spin-polarised): 78 s (392 k-points) and 2.3 min (864 k-points) on 16 vCPUs (Intel Xeon).", "r²SCAN single point (16 atoms, 1,200 k-points, spin-polarised): 2.0 min on 16 vCPUs (AMD EPYC).", "Together these used 89 vCPU-minutes."]}}